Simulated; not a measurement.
{"material": "amorphous Sm₀.₈Zr₀.₂O₁.₁₆N₀.₂₉ on 4H-SiC", "family": "amorphous insulators on GaN and silicon carbide", "design": {"channel": "4H-SiC", "host": "Sm", "guest": "Zr", "share": 0.2, "nitrogen": 0.2}, "what": "one cell of amorphous Sm₀.₈Zr₀.₂O₁.₁₆N₀.₂₉", "formula": "Sm32Zr8N12O46", "method": "Quenched from the melt with the learned potential PET-MAD, which also gave the vibrations, and relaxed with its cell in r²SCAN (our DFT code). The gap with vibrations is from one snapshot, so its difference from the gap at rest is noisy. A gap is at Γ. It passes over one filled level for every 20 anions, and up to as many empty ones that are spread over fewer than ten atoms. The optical permittivity is from r²SCAN in VASP.", "check_against_measurements": {"summary": "Barriers for holes were compared with 18 photoemission values from three groups, mostly of simple oxides on GaN. A change of insulator within one group's values was 0.63 eV off, against 1.03 eV for predicting no change, but among the metal oxides alone it was hardly better than predicting no change. Barriers for electrons failed the same check (1.6 eV off, no better than no change), and oxynitrides, the interface's own dipole and the other properties are unchecked.", "properties": {"barrier for holes": {"bar": "missed, with an error in a change of 0.63 eV, where 0.5 was allowed and predicting no change gives 1.03", "least_change_taken_as_resolved": "0.65 eV"}}, "failed": {"barrier for electrons": "an error in a change of 1.63 eV, against a bar of 0.50 and 1.60 for predicting no change"}}, "known_limit": "Against 12 measured cases on GaN and SiC, ten of this method's conduction edges were within about 0.8 eV, as often high as low. MgO's was about 3 eV too low, and that of an oxide of Al and Ti 1.5 eV too high. So a change in the barrier for electrons between insulators was no better than predicting none. Where our DFT code holds a lanthanide's 4f shell in the core, it uses pslibrary's PAW files with an added f projector. That projector was set by agreement with VASP, so a repeat in VASP isn't wholly independent.", "caveats": ["The learned potential treated Sm as Y. DFT has Sm with its 4f shell in the core, so the edges leave out any 4f levels.", "By our own rule, a cell is partly crystallised if its cations' strongest Bragg peak is over half a perfect crystal's. Glassy ones have 0.15 to 0.4 of it, and some lie between.", "The hybrid's gaps of these glasses can miss those of real films by about 2 eV either way. Silica's is 9.9 eV against a measured 8.9 (Afanas'ev and Stesmans, 2000), and MgO's barriers on GaN are 2.3 eV for holes and 0.1 for electrons, against a measured 1.2 and 2.8 (Supardan and colleagues, 2019)."], "quench_ps": 13.8, "partly_crystallised": false, "density_g_cm3": 6.726, "optical_permittivity_zz": 4.637, "gap_ev": {"r2scan": 2.992, "hse06": 3.752, "dielectric_dependent_pbe0": 4.221, "dielectric_dependent_pbe0_with_vibrations": 4.158}, "cations": {"Sm": {"anions_around": 5.969, "median_bond_angstrom": 2.376}, "Zr": {"anions_around": 5.125, "median_bond_angstrom": 2.094}}, "largest_force_left_ev_angstrom": 0.047, "structure_from_learned_potential": {"lattice_angstrom": [[11.475, 0.0, 0.0], [0.0, 11.475, 0.0], [0.0, 0.0, 11.475]], "sites_fractional": [["Sm", 0.8523, 0.9393, 0.4165], ["Sm", 0.7475, 0.1936, 0.4796], ["Sm", 0.9187, 0.7007, 0.1705], ["Sm", 0.9559, 0.0389, 0.9461], ["Sm", 0.589, 0.7442, 0.7572], ["O", 0.3249, 0.9238, 0.151], ["N", 0.883, 0.3104, 0.3704], ["Sm", 0.1622, 0.898, 0.0516], ["O", 0.3843, 0.3957, 0.4635], ["O", 0.9668, 0.9054, 0.8164], ["N", 0.0455, 0.5767, 0.39], ["N", 0.6142, 0.4857, 0.3948], ["O", 0.3853, 0.5356, 0.9772], ["Sm", 0.4165, 0.869, 0.3062], ["O", 0.2357, 0.8251, 0.3978], ["O", 0.4966, 0.9169, 0.7302], ["O", 0.9716, 0.6039, 0.0003], ["O", 0.2238, 0.5269, 0.2053], ["Sm", 0.6809, 0.4615, 0.7714], ["N", 0.8247, 0.1337, 0.8282], ["Zr", 0.5503, 0.3884, 0.529], ["O", 0.1237, 0.7362, 0.1622], ["Sm", 0.8633, 0.4644, 0.472], ["O", 0.5625, 0.4862, 0.1387], ["Sm", 0.1957, 0.4676, 0.5106], ["O", 0.9004, 0.1526, 0.5957], ["Sm", 0.5666, 0.6623, 0.0523], ["Sm", 0.1953, 0.6012, 0.0229], ["O", 0.7442, 0.0789, 0.314], ["O", 0.1644, 0.4639, 0.9006], ["O", 0.6661, 0.6191, 0.8816], ["O", 0.187, 0.6038, 0.6599], ["N", 0.0834, 0.2068, 0.8043], ["Zr", 0.2648, 0.2125, 0.7219], ["N", 0.8481, 0.5151, 0.2076], ["Sm", 0.3268, 0.73, 0.5645], ["Sm", 0.087, 0.7898, 0.7331], ["Zr", 0.7412, 0.913, 0.1488], ["O", 0.7037, 0.0141, 0.5511], ["O", 0.8745, 0.4095, 0.8222], ["Sm", 0.3413, 0.2139, 0.4267], ["O", 0.9636, 0.8581, 0.0323], ["O", 0.4922, 0.691, 0.2573], ["O", 0.7283, 0.3604, 0.5939], ["Sm", 0.1515, 0.2569, 0.979], ["Sm", 0.0501, 0.4206, 0.2552], ["Sm", 0.6104, 0.6805, 0.425], ["Sm", 0.5103, 0.0097, 0.5654], ["O", 0.2042, 0.7649, 0.9035], ["N", 0.7225, 0.2759, 0.1456], ["Sm", 0.6911, 0.1842, 0.9682], ["O", 0.7753, 0.7563, 0.4292], ["O", 0.2417, 0.3724, 0.6721], ["O", 0.0016, 0.3935, 0.5929], ["O", 0.3277, 0.2778, 0.8803], ["O", 0.8718, 0.8693, 0.2495], ["Sm", 0.0502, 0.4935, 0.7573], ["Sm", 0.4676, 0.3417, 0.0266], ["Zr", 0.1744, 0.6702, 0.318], ["N", 0.9688, 0.8751, 0.5706], ["O", 0.5648, 0.2293, 0.4452], ["O", 0.5043, 0.4469, 0.6922], ["O", 0.7601, 0.8215, 0.7457], ["O", 0.4057, 0.1671, 0.6214], ["Sm", 0.8393, 0.9891, 0.6937], ["Sm", 0.8794, 0.436, 0.0222], ["Sm", 0.8411, 0.7226, 0.6039], ["Zr", 0.9219, 0.2513, 0.7443], ["O", 0.3099, 0.9868, 0.9216], ["N", 0.5183, 0.1356, 0.0432], ["O", 0.6712, 0.6268, 0.6171], ["O", 0.6206, 0.3509, 0.9113], ["N", 0.2438, 0.8782, 0.6598], ["O", 0.1671, 0.3234, 0.3796], ["O", 0.4026, 0.6881, 0.7399], ["O", 0.4301, 0.048, 0.3803], ["O", 0.1074, 0.0808, 0.0467], ["Sm", 0.8596, 0.7472, 0.9084], ["Sm", 0.1348, 0.9557, 0.5005], ["Sm", 0.417, 0.4916, 0.2846], ["Zr", 0.3461, 0.8577, 0.8079], ["N", 0.7412, 0.7566, 0.0749], ["O", 0.4863, 0.8176, 0.4897], ["O", 0.3065, 0.6014, 0.4199], ["O", 0.4916, 0.8184, 0.9487], ["N", 0.0034, 0.3145, 0.0992], ["O", 0.1925, 0.1371, 0.5473], ["Sm", 0.0354, 0.2206, 0.4738], ["Sm", 0.3452, 0.5007, 0.7905], ["O", 0.5651, 0.9412, 0.1883], ["Sm", 0.564, 0.1483, 0.2422], ["Zr", 0.7007, 0.4264, 0.2373], ["Sm", 0.8838, 0.1789, 0.2103], ["Zr", 0.4476, 0.9737, 0.0349], ["O", 0.4282, 0.2992, 0.2289], ["O", 0.005, 0.0599, 0.3765], ["O", 0.9481, 0.6517, 0.7457], ["O", 0.8073, 0.0555, 0.0672]]}, "structure_after_r2scan": {"lattice_angstrom": [[11.35, 0.101, 0.341], [0.101, 11.899, -0.119], [0.341, -0.119, 11.794]], "sites_fractional": [["Sm", 0.8574, 0.9401, 0.3854], ["Sm", 0.7452, 0.1879, 0.4667], ["Sm", 0.8971, 0.6961, 0.1855], ["Sm", 0.9629, 0.0332, 0.9069], ["Sm", 0.6138, 0.7336, 0.721], ["O", 0.3061, 0.9353, 0.1716], ["N", 0.8709, 0.315, 0.3631], ["Sm", 0.1409, 0.8955, 0.0752], ["O", 0.38, 0.4018, 0.4734], ["O", 0.0231, 0.956, 0.738], ["N", 0.0334, 0.5907, 0.4199], ["N", 0.6151, 0.485, 0.3967], ["O", 0.3867, 0.5365, 0.9922], ["Sm", 0.4042, 0.8674, 0.3172], ["O", 0.2284, 0.8231, 0.427], ["O", 0.5113, 0.9085, 0.7364], ["O", 0.9664, 0.6013, 0.0079], ["O", 0.2154, 0.5415, 0.2249], ["Sm", 0.6782, 0.446, 0.7767], ["N", 0.823, 0.1363, 0.813], ["Zr", 0.5469, 0.3933, 0.5258], ["O", 0.1036, 0.74, 0.1873], ["Sm", 0.8423, 0.4597, 0.4873], ["O", 0.5683, 0.4802, 0.1471], ["Sm", 0.1879, 0.4706, 0.5195], ["O", 0.8994, 0.1548, 0.5887], ["Sm", 0.5513, 0.6606, 0.0579], ["Sm", 0.1887, 0.6017, 0.0403], ["O", 0.7365, 0.0774, 0.2897], ["O", 0.1659, 0.4798, 0.9022], ["O", 0.6657, 0.618, 0.8674], ["O", 0.2, 0.6044, 0.6771], ["N", 0.0828, 0.2038, 0.8183], ["Zr", 0.2598, 0.2267, 0.7288], ["N", 0.847, 0.5072, 0.2105], ["Sm", 0.3329, 0.7235, 0.5798], ["Sm", 0.0965, 0.7836, 0.7872], ["Zr", 0.7331, 0.9195, 0.137], ["O", 0.7009, 0.0092, 0.5328], ["O", 0.8722, 0.3948, 0.8236], ["Sm", 0.3407, 0.218, 0.4388], ["O", 0.989, 0.8473, 0.9481], ["O", 0.4874, 0.6912, 0.2552], ["O", 0.7154, 0.3515, 0.5926], ["Sm", 0.1654, 0.2233, 0.9941], ["Sm", 0.0448, 0.4259, 0.264], ["Sm", 0.6299, 0.6814, 0.4009], ["Sm", 0.5033, 0.0017, 0.5732], ["O", 0.2241, 0.7605, 0.9324], ["N", 0.7505, 0.2855, 0.1167], ["Sm", 0.6843, 0.1813, 0.9613], ["O", 0.8067, 0.7502, 0.3706], ["O", 0.2336, 0.3802, 0.6821], ["O", 0.9934, 0.3889, 0.5958], ["O", 0.3254, 0.2809, 0.8769], ["O", 0.8907, 0.8959, 0.2], ["Sm", 0.0473, 0.4896, 0.7653], ["Sm", 0.4569, 0.3479, 0.0402], ["Zr", 0.1626, 0.6792, 0.3401], ["N", 0.9561, 0.8802, 0.5349], ["O", 0.5585, 0.2371, 0.4401], ["O", 0.5104, 0.4705, 0.6809], ["O", 0.7726, 0.8271, 0.7644], ["O", 0.4014, 0.1673, 0.6271], ["Sm", 0.8305, 0.9823, 0.675], ["Sm", 0.8942, 0.4191, 0.025], ["Sm", 0.9072, 0.707, 0.5514], ["Zr", 0.9294, 0.2446, 0.7367], ["O", 0.2977, 0.9836, 0.9412], ["N", 0.5032, 0.1356, 0.0535], ["O", 0.7174, 0.6361, 0.5754], ["O", 0.5995, 0.3444, 0.9059], ["N", 0.2578, 0.8696, 0.6885], ["O", 0.1699, 0.3318, 0.3816], ["O", 0.4161, 0.6933, 0.7564], ["O", 0.4266, 0.0448, 0.3913], ["O", 0.0628, 0.0741, 0.0623], ["Sm", 0.8376, 0.7189, 0.907], ["Sm", 0.1346, 0.9607, 0.5663], ["Sm", 0.4128, 0.4931, 0.2946], ["Zr", 0.365, 0.8537, 0.8282], ["N", 0.7336, 0.757, 0.0829], ["O", 0.4998, 0.8098, 0.4931], ["O", 0.2957, 0.6055, 0.4266], ["O", 0.4831, 0.8294, 0.9701], ["N", 0.032, 0.3197, 0.107], ["O", 0.1832, 0.15, 0.5595], ["Sm", 0.0327, 0.2178, 0.4573], ["Sm", 0.3442, 0.5107, 0.7991], ["O", 0.5534, 0.9437, 0.1899], ["Sm", 0.5511, 0.1402, 0.2473], ["Zr", 0.7099, 0.4112, 0.2381], ["Sm", 0.9042, 0.1594, 0.1867], ["Zr", 0.4314, 0.9781, 0.0517], ["O", 0.4231, 0.3022, 0.2396], ["O", 0.986, 0.0801, 0.3441], ["O", 0.9564, 0.6544, 0.7384], ["O", 0.7959, 0.0383, 0.0367]]}, "run_times": ["r²SCAN and HSE06 on the channel's crystal in our DFT code (8 atoms): 8 s on 16 vCPUs (Intel Xeon).", "melt, quench and vibrations of the glass with PET-MAD, 6 runs (98 atoms): 1,745 to 1,805 s each on 4 vCPUs (AMD EPYC).", "r²SCAN relaxation of the glass in our DFT code, 6 runs (98 atoms): 233 to 670 s each on 16 vCPUs (Intel Xeon).", "levels of the glass in our DFT code, once with HSE06 and twice with dielectric-dependent PBE0, 6 runs (98 atoms): 422 to 755 s each on 16 vCPUs (Intel Xeon).", "melt and quench of the insulator on the channel with PET-MAD, 10 runs (265 atoms): 437 to 1,484 s each on 16 vCPUs (AMD EPYC, Intel Xeon).", "r²SCAN relaxation of the stack in our DFT code, 10 runs (361 atoms): 215 to 833 s each on 16 vCPUs (Intel Xeon)."]}